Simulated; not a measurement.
{"formula": "TiV", "space_group": "P4/nmm", "property": "relaxed structure and formation energy", "method": {"name": "r²SCAN", "program": "dft", "known_error": "On magnetic metals in our tests, it missed measured formation enthalpies by 0.08 eV per atom and volumes by 2% on average. Its competing phases and elements may have used any of our builds. Put on one zero, their energies agreed within 0.13 meV per atom in nine of ten, but about one magnetic run in fifty ended in another state."}, "notes": ["A learned potential took the relaxation's first steps, and DFT finished it. No distortion of lower symmetry was looked for, except any that an order of spins or orbitals brings, so the crystal may be unstable against one.", "The hull is built from a list of measured and predicted phases of these elements, in the same method. Most of those were relaxed by a learned potential and then loosely by DFT, which in a few left the potential's cell as it was.", "In our tests the cohesive energies of 22 transition metals missed by 0.4 eV per atom on average, and a compound carries its elements' errors in proportion.", "The states at the Fermi level are averaged over about 0.1 eV.", "The formation energy is relative to ω-Ti (lower in r²SCAN than its usual form) and bcc V.", "r²SCAN can give a metal moments that are too large, or that the real one lacks, and can choose the wrong order.", "r²SCAN's large moments on V made several metals' volumes over 5% too large in our tests."], "caution": "Some of these results are doubtful; see the notes after them.", "values": {"formation_energy_eV_per_atom": 0.031, "energy_above_hull_meV_per_atom": 44, "cohesive_energy_eV_per_atom": 4.65, "band_gap_eV": 0.0, "states_at_fermi_level_per_eV_per_atom": 1.49, "unenhanced_sommerfeld_coefficient_mJ_per_K2_per_mol_of_atoms": 3.52, "density_g_per_cm3": 5.18, "volume_Å3_per_atom": 15.85, "magnetic_order": "antiferromagnetic", "kind_of_order_is_decided_in_this_method": true, "net_moment_μB_per_formula_unit": 0.0, "dimensions_of_bonding": 3, "is_polar": false, "nearest_neighbours_Å": {"V–V": 2.66, "Ti–V": 2.73}, "neighbours": {"Ti": "6 V (4 at 2.73, 1 at 3.08 and 1 at 3.42 Å) and 8 Ti (4 at 2.86 and 4 at 3.12 Å)", "V": "8 V (4 at 2.66 and 4 at 3.12 Å) and 6 Ti (4 at 2.73, 1 at 3.08 and 1 at 3.42 Å)"}, "lowest_mixture_of_other_formulas": [{"formula": "TiV2", "space_group": "I4/mmm", "share_of_atoms": 0.75, "formation_energy_eV_per_atom": -0.016, "structure_is_from": "Alexandria"}, {"formula": "Ti", "share_of_atoms": 0.25}], "energy_above_that_mixture_meV_per_atom": 44}, "measured": ["Measured on V0.5Ti0.5 (alloy, bcc, Im-3m): Sommerfeld coefficient 10.8 mJ/(K²·mol of atoms) (normal state).", "Measured on Ti0.5V0.5 (alloy, bcc, Im-3m): Sommerfeld coefficient 10.5 mJ/(K²·mol of atoms)."], "structure": {"origin_choice": 2, "cell": {"a": 3.121, "c": 6.507}, "sites": [["Ti", "2c", 0.25, 0.25, 0.1399], ["V", "2c", 0.25, 0.25, 0.6137]], "relaxed_in": "r²SCAN", "before_relaxation": {"source": "a calculated one from the Alexandria database", "space_group": "P4/nmm", "origin_choice": 2, "cell": {"a": 3.076, "c": 6.482}, "sites": [["Ti", "2c", 0.25, 0.25, 0.1444], ["V", "2c", 0.25, 0.25, 0.5975]]}}, "notes_on_the_results": {"notes": ["Another structure of this formula, one from the Materials Project in space group Cmmm, lies 23 meV per atom above the crystal.", "In its magnetic order, a distortion strains the crystal by up to 1.9%, which is averaged out in the structure that is given."]}, "run_times": {"relaxation_and_ground_state": ["The learned potential PET-OMat, first guess at the structure, which DFT may not use (4 atoms): 9 s on 4 vCPUs (AMD EPYC).", "r²SCAN single point, 21 runs: from 5 s (4 atoms, 726 k-points, light settings) to 27 s (8 atoms, 384 k-points, spin-polarised, light settings) on 4 vCPUs (AMD EPYC), summing to 4.9 min.", "r²SCAN single point, 6 runs (spin-polarised): from 12 s (8 atoms, 400 k-points, light settings) to 50 s (16 atoms, 1,024 k-points) on 16 vCPUs (AMD EPYC), summing to 2.3 min.", "r²SCAN relaxation, 3 runs (4 atoms, 576 k-points): from 11 s (6 steps) to 39 s (spin-polarised, 11 steps) on 4 vCPUs (AMD EPYC), summing to 84 s.", "r²SCAN relaxation, 5 runs: from 13 s (4 atoms, 3,388 k-points, 6 steps) to 2.1 min (16 atoms, 1,024 k-points, spin-polarised, 5 steps) on 16 vCPUs (AMD EPYC), summing to 4.1 min.", "r²SCAN single point with band energies (8 atoms, 2,048 k-points, bands at 318 k-points, spin-polarised): 34 s on 16 vCPUs (AMD EPYC).", "Together these used 2.3 vCPU-hours."]}}